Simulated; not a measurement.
{"formula": "Ba3(Te2O5)(TeO3)Br2", "space_group": "Pnma", "property": "band gap", "method": {"name": "HSE06, without phonons or spin–orbit coupling, but for the values that name the coupling", "program": "dft", "known_error": "In our tests on crystals other than halides to which it gave 4 to 6 eV, HSE06 missed 14 measured band gaps by 0.4 eV on average, nearly always too narrow, and 28 edges of absorption by as much, either way."}, "notes": ["HSE06's band edges were sought on its k-mesh, at points where the ground state's bands lie at or near their edges, and where its own levels pointed to a narrower gap. So a place that symmetry doesn't fix is usually taken from those bands, and is only rough.", "The change that spin–orbit coupling makes to the gap is from HSE06 made self-consistent with it.", "Coordinates of k are in the reciprocal axes of the conventional cell."], "values": {"band_gap_eV": 4.5, "gap_type": "indirect", "valence_top_at": "near k = (0.11, 0.46, 0.14)", "conduction_bottom_at": "Γ", "least_direct_gap_eV": 4.6, "least_direct_gap_at": "Γ", "band_gap_with_spin_orbit_eV": 4.44, "least_direct_gap_with_spin_orbit_eV": 4.56}, "structure": {"cell": {"a": 12.704, "b": 5.981, "c": 18.244}, "sites": [["Ba", "4c", 0.0405, 0.25, 0.1969], ["Ba", "4c", 0.3559, 0.25, 0.0825], ["Ba", "4c", 0.3721, 0.25, 0.5159], ["Te", "4c", 0.1292, 0.25, 0.8932], ["Te", "4c", 0.2557, 0.25, 0.7024], ["Te", "4c", 0.4589, 0.25, 0.8425], ["Br", "4c", 0.0977, 0.25, 0.5031], ["Br", "4c", 0.2507, 0.25, 0.3165], ["O", "4c", 0.197, 0.25, 0.9835], ["O", "4c", 0.3998, 0.25, 0.7428], ["O", "8d", 0.0339, 0.0172, 0.9118], ["O", "8d", 0.0451, 0.0129, 0.6811], ["O", "8d", 0.2098, 0.5196, 0.139]], "relaxed_in": "r²SCAN", "starting_structure": "a calculated one from the Materials Project"}, "ground_state": {"method": "r²SCAN", "program": "dft", "energy_above_hull_meV_per_atom": 0, "band_gap_eV": 3.78, "band_gap_with_spin_orbit_eV": 3.73, "magnetic_order": "none"}, "run_times": {"this_property": ["HSE06 single point with band energies, 2 runs (64 atoms, 4 k-points): 92 s (bands at 2 k-points) and 2.8 min (bands at 7 k-points) on 32 vCPUs (Intel Xeon).", "HSE06+SOC single point with band energies (64 atoms, 4 k-points, bands at 2 k-points): 17 min on 32 vCPUs (Intel Xeon).", "Together these used 11 vCPU-hours."]}}